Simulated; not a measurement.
{"formula": "Ag3Au", "space_group": "Pmmm", "property": "Bader charges", "method": {"name": "r²SCAN, with Bader's analysis of the density", "program": "our DFT code", "known_error": "In our tests on over 100 crystals, our DFT code's and VASP's mean charges of an element differed by 0.01 e in the median, and by about 0.3 e at most, in perchlorates, where our DFT code's match a calculation with all the electrons."}, "notes": ["A Bader charge is not an oxidation state: in a salt it's usually smaller, and in an alloy it also counts how the atoms share the space.", "Our own script averages the atoms' charges, and gives any maximum of the density on a bond between two like atoms of a non-metal or metalloid to those atoms.", "Electrons between the atoms, as in an electride, count as an atom's unless the density has a maximum there.", "The values leave out spin–orbit coupling."], "structure": {"cell": {"a": 2.886, "b": 4.145, "c": 5.791}, "sites": [["Ag", "1a", 0, 0, 0], ["Ag", "2t", 0.5, 0.5, 0.2487], ["Au", "1c", 0, 0, 0.5]], "relaxed_in": "r²SCAN", "starting_structure": "a calculated one from the Alexandria database"}, "values": {"mean_charges_e": {"Ag": 0.1, "Au": -0.3}, "mean_basin_volumes_Å3": {"Ag": 16.6, "Au": 19.5}}, "ground_state": {"method": "r²SCAN", "program": "our DFT code", "energy_above_hull_meV_per_atom": 9, "magnetic_order": "none"}, "notes_on_the_results": {"notes": ["The remaining notes are on the crystal's structure and ground state.", "The crystal's relaxation began in space group P2/m with 4 atoms in the primitive cell, and ended within 0.03 Å of the higher symmetry of space group Pmmm.", "The crystal lies 9 meV per atom above another structure of this formula, one from the Materials Project in space group Pm-3m."]}, "run_times": {"this_property": ["Our DFT code, r²SCAN single point with Bader charges (4 atoms, 2,816 k-points): 28 s on 16 vCPUs (Intel Xeon)."]}}